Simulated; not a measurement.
{"material": "amorphous SiO₂/largely crystalline HfO₂ with an oxide layer of 75% Ce and 25% Al", "family": "dipole layers between amorphous silica and largely crystalline hafnia", "design": {"dopant": "Al", "codopant": "Ce", "share": 75}, "added_cations_1e14_per_cm2": {"Al": 1.81, "Ce": 5.44}, "method": "Learned potentials made this structure. NEP89 quenched the two films, and PET-MAD relaxed them, and then, with every mass set to 25 u, melted the middle of the stack at 5000 K, held it at 3200 K for 4.5 ps, cooled it to 1400 K in 9 ps and then to 100 K, and relaxed it. r²SCAN at 500 eV (PAW, Γ point, dipole correction) then relaxed it for up to 12 steps, towards 0.12 eV/Å. Atoms tagged 0 stayed where the potentials put them, and those tagged 2 moved as one body. The undoped stacks' and crystalline oxides' values were calculated beforehand in the DFT code, with the same PAW files. A threshold shift is the vacuum step of a blank, which is the same stack with a layer of HfO₂, less this stack's.", "check_against_measurements": "This method missed its check: for six elements, differences between mean shifts were 0.32 V off, where 0.25 was allowed and predicting no change gives 0.44. That supports a large change's direction, and not its size. The other quantities are unchecked. Measured with Al alone, in other stacks: +40 mV for each 10¹⁴/cm² (Suarez-Segovia et al., IEEE Electron Device Letters), and +0.12 V for 0.56 nm of its oxide (Zheng et al., IEEE Transactions on Electron Devices, 2022). No measured shift was compared for Ce.", "limits": "There is no silicon channel, gate metal or fixed charge, and the layer was put at the interface by hand. The potentials have no explicit long-range electrostatics. PET-MAD's energies favour large dipoles more than r²SCAN's do, so it probably exaggerates differences between layers. The slab's free faces can set its gap. The melt's height is fixed by an assumed volume for each oxide, which the added thickness mostly repeats.", "note": "This is one small glass. Its step scatters from glass to glass by 0.6 to 1.2 V, depending on the layer, so only the mean of many is a prediction. A state's shares are as the DFT code divides it among the atoms, and another division would give other shares.", "zero_of_the_shifts": "The blank only adds HfO₂ to HfO₂, which should shift nothing, yet its vacuum step lies 0.26 ± 0.05 V from that of the stack with no layer, for an unknown cause. So the zero of these shifts is unsure by about that much, and those from the blank were mostly more negative than the measured ones.", "threshold_shift_of_all_cells_V": {"mean": -0.369, "standard_error": 0.062, "cells": 121, "mean_from_the_stack_with_no_layer": -0.102}, "r2SCAN": {"vacuum_step_hafnia_less_silica_eV": -0.714, "slab_gap_eV": 1.127, "highest_filled_state_shares": {"Si": 0.0, "O": 0.95, "Hf": 0.05, "Ce": 0.0, "Al": 0.0}, "lowest_empty_state_shares": {"Si": 0.0, "O": 0.03, "Hf": 0.0, "Ce": 0.96, "Al": 0.0}, "threshold_shift_V": -1.307, "largest_force_left_eV_per_angstrom": 0.083, "dopants": {"Al": {"effective_coordination_number": 4.9, "oxygen_bond_angstrom": 1.852, "share_of_its_oxygens_on_Si": 0.0, "share_of_its_oxygens_on_Hf": 0.9}, "Ce": {"effective_coordination_number": 4.62, "oxygen_bond_angstrom": 2.212, "share_of_its_oxygens_on_Si": 0.46, "share_of_its_oxygens_on_Hf": 0.46}}, "Si_O_Si_bridges": 42, "oxygens_on_one_Si": 12, "O_O_bonds": 0}, "structure_from_the_learned_potentials": {"cell_angstrom": [10.5, 10.5, 29.0], "elements": "Si O O Si O O Si O O O O O O O O O O O Si Si O Si O O O O Si Si O O Si O O Si Si O Si O Si Si O O O O Si Si O O O O O O O Si Si O O O Si Si Si O O Si O O O Si O O O Si O Hf Hf O Hf O O O Hf O O Hf O O O O O O Hf Hf Hf O O O O Hf O Hf Hf O O Hf Hf O O Hf O Hf Hf O Hf O Hf O Hf O O O O O Hf O O Hf O O O Hf O O O O O O O O O O O Hf O Hf Ce Ce O Ce Al Ce O O O Ce Al O O O O O O Ce O O O O O", "tags": "11011001011100100110111101100100010001010000011110010010001101101000101011122212211221222112121122221112122112222112111122112212112121122122111211111111111111111111111", "positions_angstrom": [[1.083, 9.787, 11.97], [3.689, 6.905, 9.574], [6.627, 9.704, 5.368], [6.239, 4.636, 14.354], [4.998, 3.809, 14.983], [6.718, 4.893, 7.562], [4.509, 2.993, 8.275], [5.889, 2.91, 9.11], [7.6, 8.615, 7.66], [1.936, 2.775, 10.754], [8.029, 6.168, 12.367], [7.254, 10.274, 9.804], [5.556, 5.339, 5.225], [1.045, 4.351, 5.886], [4.115, 9.56, 9.75], [8.348, 3.036, 8.225], [1.243, 9.675, 5.499], [7.418, 4.676, 10.192], [0.953, 5.986, 11.029], [0.204, 8.68, 6.275], [5.659, 0.453, 11.872], [7.146, 0.097, 11.407], [10.393, 10.101, 12.989], [0.792, 7.228, 10.004], [4.457, 6.346, 7.344], [1.756, 1.015, 15.688], [4.652, 8.041, 10.223], [7.862, 9.688, 6.445], [9.864, 2.401, 6.188], [9.466, 8.993, 18.189], [4.021, 10.445, 8.385], [7.293, 3.114, 5.777], [2.915, 6.08, 5.252], [0.702, 3.247, 9.794], [3.371, 5.82, 8.407], [4.822, 3.277, 6.696], [7.117, 3.914, 8.806], [0.577, 9.74, 10.425], [1.555, 5.878, 6.141], [7.543, 4.759, 11.803], [3.652, 4.265, 8.824], [3.831, 10.454, 5.264], [1.917, 5.953, 7.722], [3.85, 1.557, 8.474], [6.113, 4.17, 6.223], [1.831, 2.167, 12.244], [6.208, 7.855, 9.748], [7.664, 4.204, 15.042], [0.19, 2.139, 12.684], [1.891, 1.73, 6.117], [5.171, 9.845, 7.403], [0.343, 6.136, 12.526], [8.015, 0.734, 6.933], [0.844, 2.901, 6.622], [9.352, 2.313, 11.699], [9.223, 9.119, 5.767], [2.683, 10.059, 7.549], [0.941, 3.118, 8.235], [0.021, 8.535, 9.46], [7.479, 8.742, 9.265], [2.395, 0.167, 6.062], [2.501, 5.724, 11.492], [7.674, 9.269, 12.154], [8.362, 2.306, 6.754], [9.954, 2.299, 10.218], [4.749, 7.971, 5.345], [0.517, 7.113, 5.884], [4.431, 6.442, 5.73], [8.95, 8.254, 9.754], [0.293, 8.938, 7.882], [0.326, 4.749, 10.195], [5.069, 9.499, 5.804], [5.891, 8.972, 14.431], [4.423, 2.32, 19.026], [3.541, 2.525, 15.228], [3.682, 9.184, 21.956], [4.799, 7.436, 22.244], [6.164, 0.433, 23.717], [3.497, 5.958, 17.897], [3.68, 5.69, 21.956], [4.797, 0.435, 22.242], [10.087, 5.872, 17.241], [1.349, 5.199, 19.004], [7.463, 9.178, 23.345], [3.682, 2.187, 21.954], [4.217, 0.781, 14.576], [8.932, 5.682, 21.956], [6.208, 2.179, 21.758], [8.607, 0.429, 23.767], [5.95, 6.252, 14.47], [9.829, 7.876, 16.46], [2.214, 9.183, 23.349], [0.703, 9.114, 19.399], [3.358, 3.937, 23.768], [7.855, 8.556, 16.262], [2.023, 8.573, 12.442], [8.607, 3.927, 23.766], [4.796, 3.938, 22.242], [8.612, 7.431, 23.773], [7.459, 2.178, 23.343], [4.581, 9.055, 19.347], [4.614, 7.963, 11.847], [1.66, 10.462, 18.117], [2.211, 2.185, 23.344], [10.468, 0.805, 14.616], [0.915, 3.935, 23.718], [8.933, 9.178, 21.956], [1.777, 5.451, 17.005], [9.282, 6.904, 14.758], [10.051, 7.43, 22.248], [10.047, 3.93, 22.243], [0.962, 9.174, 21.765], [7.462, 5.68, 23.345], [2.174, 3.544, 16.528], [0.433, 2.175, 19.671], [3.363, 7.437, 23.775], [2.206, 9.422, 16.39], [9.934, 3.821, 20.139], [2.183, 0.565, 12.156], [7.761, 0.848, 17.75], [6.21, 9.177, 21.761], [6.17, 7.431, 23.718], [5.994, 5.247, 19.041], [4.331, 4.219, 20.048], [6.165, 3.934, 23.716], [2.211, 5.686, 23.348], [0.278, 9.427, 15.528], [0.958, 2.179, 21.76], [6.331, 8.963, 18.441], [9.8, 5.664, 19.283], [6.209, 5.68, 21.76], [4.645, 0.499, 19.96], [0.96, 5.679, 21.762], [2.508, 8.064, 19.743], [3.808, 1.759, 17.201], [3.357, 0.436, 23.767], [8.931, 2.178, 21.953], [3.926, 9.025, 17.478], [0.92, 7.43, 23.724], [0.916, 0.435, 23.718], [10.322, 0.339, 20.138], [2.944, 6.085, 19.834], [1.289, 7.841, 17.288], [10.047, 0.429, 22.243], [2.672, 6.689, 13.349], [7.584, 7.87, 13.662], [1.54, 5.816, 14.991], [8.361, 2.433, 16.675], [7.829, 9.591, 17.769], [4.312, 9.853, 13.139], [2.575, 2.898, 13.433], [10.144, 3.035, 15.123], [3.263, 8.324, 14.926], [9.873, 4.892, 14.238], [1.859, 1.834, 17.37], [6.033, 3.348, 18.334], [6.096, 6.185, 17.31], [2.311, 2.393, 19.124], [8.667, 0.915, 15.248], [0.022, 2.178, 17.719], [6.296, 4.27, 12.719], [5.476, 7.782, 16.304], [4.863, 7.096, 20.037], [10.223, 7.406, 20.118], [7.876, 5.478, 19.263], [8.828, 3.77, 12.195], [8.16, 1.295, 11.834]]}, "structure_after_r2SCAN": {"cell_angstrom": [10.5, 10.5, 29.0], "elements": "Si O O Si O O Si O O O O O O O O O O O Si Si O Si O O O O Si Si O O Si O O Si Si O Si O Si Si O O O O Si Si O O O O O O O Si Si O O O Si Si Si O O Si O O O Si O O O Si O Hf Hf O Hf O O O Hf O O Hf O O O O O O Hf Hf Hf O O O O Hf O Hf Hf O O Hf Hf O O Hf O Hf Hf O Hf O Hf O Hf O O O O O Hf O O Hf O O O Hf O O O O O O O O O O O Hf O Hf Ce Ce O Ce Al Ce O O O Ce Al O O O O O O Ce O O O O O", "tags": "11011001011100100110111101100100010001010000011110010010001101101000101011122212211221222112121122221112122112222112111122112212112121122122111211111111111111111111111", "positions_angstrom": [[0.988, 9.865, 11.938], [3.676, 6.901, 9.576], [6.627, 9.704, 5.368], [6.111, 4.686, 14.311], [4.87, 3.861, 14.942], [6.718, 4.893, 7.562], [4.509, 2.993, 8.275], [5.892, 2.908, 9.105], [7.6, 8.615, 7.66], [1.864, 2.845, 10.756], [7.904, 6.232, 12.324], [7.181, 10.319, 9.757], [5.556, 5.339, 5.225], [1.045, 4.351, 5.886], [4.086, 9.563, 9.75], [8.348, 3.036, 8.225], [1.243, 9.675, 5.499], [7.381, 4.706, 10.176], [0.868, 6.015, 10.994], [0.204, 8.68, 6.275], [5.55, 0.581, 11.784], [7.036, 0.183, 11.349], [10.279, 10.181, 12.938], [0.742, 7.278, 10.0], [4.457, 6.346, 7.344], [1.605, 1.011, 15.608], [4.617, 8.05, 10.223], [7.862, 9.688, 6.445], [9.864, 2.401, 6.188], [9.25, 8.999, 18.122], [4.021, 10.445, 8.385], [7.293, 3.114, 5.777], [2.915, 6.08, 5.252], [0.641, 3.289, 9.776], [3.371, 5.82, 8.407], [4.822, 3.277, 6.696], [7.117, 3.914, 8.806], [0.517, 9.812, 10.386], [1.555, 5.878, 6.141], [7.448, 4.807, 11.785], [3.652, 4.265, 8.824], [3.831, 10.454, 5.264], [1.917, 5.953, 7.722], [3.85, 1.557, 8.474], [6.113, 4.17, 6.223], [1.735, 2.232, 12.238], [6.178, 7.877, 9.756], [7.535, 4.257, 14.993], [0.096, 2.208, 12.671], [1.891, 1.73, 6.117], [5.171, 9.845, 7.403], [0.24, 6.132, 12.484], [8.015, 0.734, 6.933], [0.844, 2.901, 6.622], [9.268, 2.376, 11.68], [9.223, 9.119, 5.767], [2.683, 10.059, 7.549], [0.941, 3.118, 8.235], [-0.024, 8.581, 9.452], [7.438, 8.777, 9.261], [2.395, 0.167, 6.062], [2.413, 5.758, 11.46], [7.508, 9.35, 12.125], [8.362, 2.306, 6.754], [9.884, 2.358, 10.207], [4.749, 7.971, 5.345], [0.517, 7.113, 5.884], [4.431, 6.442, 5.73], [8.909, 8.313, 9.772], [0.293, 8.938, 7.882], [0.248, 4.8, 10.125], [5.069, 9.499, 5.804], [5.716, 8.986, 14.374], [4.224, 2.316, 18.977], [3.428, 2.556, 15.203], [3.456, 9.182, 21.85], [4.574, 7.433, 22.138], [5.939, 0.43, 23.611], [3.283, 5.974, 17.804], [3.455, 5.687, 21.85], [4.572, 0.432, 22.136], [9.888, 5.857, 17.144], [1.145, 5.179, 18.929], [7.237, 9.176, 23.239], [3.456, 2.184, 21.848], [4.12, 0.844, 14.509], [8.707, 5.679, 21.85], [5.983, 2.176, 21.652], [8.381, 0.426, 23.661], [5.828, 6.3, 14.42], [9.636, 7.888, 16.418], [1.989, 9.18, 23.243], [0.491, 9.113, 19.355], [3.132, 3.934, 23.662], [7.644, 8.545, 16.204], [1.914, 8.642, 12.404], [8.381, 3.924, 23.66], [4.571, 3.935, 22.136], [8.386, 7.428, 23.667], [7.234, 2.175, 23.237], [4.346, 9.044, 19.289], [4.537, 7.987, 11.845], [1.466, 10.455, 18.041], [1.986, 2.182, 23.238], [10.286, 0.831, 14.601], [0.69, 3.933, 23.612], [8.708, 9.176, 21.85], [1.583, 5.44, 16.949], [9.14, 6.943, 14.688], [9.825, 7.428, 22.142], [9.821, 3.927, 22.137], [0.737, 9.171, 21.659], [7.236, 5.677, 23.239], [1.998, 3.541, 16.453], [0.24, 2.172, 19.58], [3.138, 7.435, 23.669], [2.007, 9.412, 16.34], [9.714, 3.804, 20.025], [2.088, 0.634, 12.134], [7.527, 0.834, 17.739], [5.985, 9.174, 21.655], [5.944, 7.428, 23.612], [5.785, 5.248, 18.957], [4.11, 4.228, 19.946], [5.94, 3.931, 23.61], [1.986, 5.683, 23.242], [0.065, 9.445, 15.478], [0.733, 2.176, 21.654], [6.101, 8.94, 18.349], [9.598, 5.648, 19.194], [5.984, 5.678, 21.654], [4.414, 0.482, 19.876], [0.734, 5.676, 21.656], [2.31, 8.065, 19.658], [3.645, 1.751, 17.143], [3.132, 0.434, 23.661], [8.706, 2.175, 21.846], [3.716, 9.008, 17.409], [0.695, 7.427, 23.617], [0.69, 0.432, 23.612], [10.114, 0.343, 20.036], [2.731, 6.076, 19.76], [1.084, 7.831, 17.208], [9.822, 0.427, 22.137], [2.534, 6.75, 13.323], [7.438, 7.926, 13.62], [1.362, 5.83, 14.936], [8.152, 2.422, 16.652], [7.611, 9.577, 17.72], [4.222, 9.934, 13.043], [2.468, 2.972, 13.422], [9.949, 3.022, 15.08], [3.094, 8.336, 14.867], [9.742, 4.921, 14.232], [1.683, 1.83, 17.288], [5.828, 3.344, 18.258], [5.877, 6.157, 17.216], [2.114, 2.394, 19.03], [8.464, 0.903, 15.233], [-0.184, 2.154, 17.613], [6.182, 4.323, 12.675], [5.281, 7.815, 16.26], [4.653, 7.075, 19.928], [10.01, 7.402, 20.011], [7.68, 5.434, 19.121], [8.73, 3.821, 12.2], [8.073, 1.359, 11.791]]}, "run_times": ["melt and quench of 2 cells with the learned potential PET-MAD, 64 runs (167 atoms): 2,063 to 5,557 s each on 4 vCPUs (AMD EPYC, Intel Xeon).", "r²SCAN relaxation, 128 runs (167 atoms): 404 to 10,695 s each on 16 vCPUs (AMD EPYC, Intel Xeon).", "HSE06 single point, 3 runs (167 atoms): 471 to 1,102 s each on 16 vCPUs (AMD EPYC, Intel Xeon)."]}